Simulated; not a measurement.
{"formula": "C12H12Eu2O16", "space_group": "P-1", "property": "Mössbauer parameters", "of": {"nucleus": "151Eu"}, "method": {"name": "r²SCAN+rVV10", "program": "dft", "known_error": "In our tests its isomer shifts missed 26 measured ones by 1.3 mm/s on average, of a range of 14."}, "notes": ["The parameters are for atoms at rest. Velocities are for the γ ray of 21.54 keV. The coupling is eQVzz, for the ground level's tabulated quadrupole moment Q of +903 mb (Stone, IAEA, INDC(NDS)-0833, 2021).", "The isomer shift is against EuF₃, from the density at the nucleus by a straight line that is fitted to the measured shifts of 26 sites. It spreads the shifts of Eu(II) about half as widely again as they are measured. For Eu(III) it has held only in oxides and a fluoride. Beside Cl and Br, r²SCAN left that ion partly divalent, and its shift 4 mm/s too low. We haven't compared this nucleus's calculated couplings with measured ones.", "Spin–orbit coupling is left out, which can move the gradients at and beside Eu. In our tests it moved some heavy elements' by next to nothing, and Bi's in Bi₂Se₃ by over half.", "The gradients are those of the magnetic state, whose order, uneven filling of the orbitals or slight distortion can give a site a gradient or an asymmetry that the structure's symmetry forbids.", "The line was fitted to shifts from −13.6 to +0.8 mm/s, so one outside that range may be further off.", "The remaining notes are on the crystal's structure and ground state.", "r²SCAN puts Eu's filled 4f levels too high, which narrows the gap of a compound of divalent Eu or closes it, and its volume can be 5% too small. It also binds trivalent Eu too weakly, by about 0.6 eV for each Eu atom beyond its usual error, in our test against measurement.", "Beside the open 4f shell of trivalent Ce, Eu or Yb, the gap in r²SCAN+rVV10 usually opens at the 4f levels, and was 4 to 8 times too narrow in our tests on five oxides.", "r²SCAN+rVV10 can choose the wrong magnetic order, or give one to a crystal that really has none."], "caution": "The crystal's structure or ground state is in some doubt; see the notes after the results.", "values": {"sites": {"Eu": {"isomer_shift_mm_per_s": 1.2, "quadrupole_coupling_mm_per_s": null}}}, "structure": {"cell": {"a": 5.94, "b": 8.694, "c": 9.442, "alpha": 64, "beta": 78.25, "gamma": 86.85}, "sites": [["Eu", "2i", 0.0534, 0.251, 0.1603], ["H", "2i", 0.1404, 0.3224, 0.643], ["H", "2i", 0.164, 0.8597, 0.0468], ["H", "2i", 0.2844, 0.9408, 0.5265], ["H", "2i", 0.3462, 0.7391, 0.0108], ["H", "2i", 0.3163, 0.7872, 0.3153], ["H", "2i", 0.4112, 0.9357, 0.662], ["C", "2i", 0.2589, 0.3697, 0.3364], ["C", "2i", 0.2483, 0.9164, 0.27], ["C", "2i", 0.297, 0.4015, 0.5811], ["C", "2i", 0.3142, 0.4132, 0.8345], ["C", "2i", 0.384, 0.4364, 0.4211], ["C", "2i", 0.4118, 0.4646, 0.6603], ["O", "2i", 0.0738, 0.2822, 0.4081], ["O", "2i", 0.119, 0.959, 0.1701], ["O", "2i", 0.1575, 0.4977, 0.8769], ["O", "2i", 0.1996, 0.7893, 0.9876], ["O", "2i", 0.2739, 0.8979, 0.6425], ["O", "2i", 0.3027, 0.0202, 0.32], ["O", "2i", 0.3469, 0.4052, 0.1904], ["O", "2i", 0.3707, 0.2726, 0.9366]], "relaxed_in": "r²SCAN+rVV10", "starting_structure": "a measured one from the Crystallography Open Database"}, "ground_state": {"method": "r²SCAN+rVV10", "program": "dft", "energy_above_hull_meV_per_atom": 105, "magnetic_order": "ferromagnetic", "kind_of_order_is_decided_in_this_method": false}, "notes_on_the_results": {"notes": ["At Eu the calculation gives a quadrupole coupling eQVzz of −6.25 mm/s, from Vzz = −4.97 towards a neighbouring O and η = 0.62, with Vzz in 10²¹ V/m².", "No quadrupole coupling is given as a value, since the f shell isn't half full, and this calculation can't be relied on for which of its orbitals are filled.", "No hyperfine field is given, since in our tests at Eu and Gd its contact part was 3 to 8 times the whole measured field.", "The remaining notes are on the crystal's structure and ground state.", "Its Eu has a moment of about 6 μB, which marks it as trivalent, or nearly so. The real trivalent ion has no moment in its ground state, since its orbital moment, which is left out here, cancels its spin. r²SCAN+rVV10 also puts its one empty majority-spin 4f level at or just above the Fermi level, which closes any real gap or makes it far too narrow.", "The magnetic order is undecided, since the lowest states are too close to rank with confidence."]}, "run_times": {"this_property": ["r²SCAN+rVV10 single point with electric field gradients (42 atoms, 96 k-points, spin-polarised): 75 s on 16 vCPUs (AMD EPYC)."]}}